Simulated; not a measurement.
{"formula": "Na3Tm2YO6", "space_group": "C2/m", "property": "electric field gradients and quadrupole couplings", "method": {"name": "r²SCAN", "program": "our DFT code", "known_error": "In our tests on 74 crystals, 83 quadrupole couplings of various elements lay typically 10% from the measured ones, and within 25% four times in five, though small ones can be far off."}, "notes": ["The gradients are for atoms at rest. Vzz is the tensor's principal value of largest size. A coupling is the size of eQVzz/h, for the isotope's tabulated quadrupole moment Q (Stone, IAEA, INDC(NDS)-0833, 2021). A site's number counts its element's sites in the structure's order.", "Any hyperfine field from the 4f moments of Tm is left out.", "The remaining notes are on the crystal's structure and ground state.", "Tm is calculated as trivalent, with its 4f electrons held in the core, so their moment and levels are left out. Its PAW file is pslibrary's, regenerated with an added f projector that was set by agreement with VASP.", "Tm's empty 4f level may really lie below the conduction band, and narrow the gap.", "The gap in r²SCAN is usually too narrow, unless a real 4f level lies inside it."], "structure": {"cell": {"a": 5.814, "b": 10.07, "c": 5.813, "beta": 109.48}, "sites": [["Na", "2a", 0, 0, 0], ["Na", "4g", 0, 0.3317, 0], ["Tm", "4h", 0, 0.1666, 0.5], ["Y", "2d", 0, 0.5, 0.5], ["O", "4i", 0.2324, 0, 0.7114], ["O", "8j", 0.2392, 0.331, 0.7107]], "relaxed_in": "r²SCAN", "starting_structure": "a calculated one from the Alexandria database"}, "values": {"sites": {"Na1": {"Vzz_1e21_V_per_m2": -0.38, "asymmetry": 0.06, "Vzz_axis": "along c", "isotope": "23Na", "quadrupole_coupling_size_MHz": 0.959, "highest_NQR_line_MHz": 0.48}, "Na2": {"Vzz_1e21_V_per_m2": -0.32, "asymmetry": 0.14, "Vzz_axis": "at 45° to its shortest bond (to O)", "isotope": "23Na", "quadrupole_coupling_size_MHz": 0.812, "highest_NQR_line_MHz": 0.407}, "Tm": {"Vzz_1e21_V_per_m2": null}, "Y": {"Vzz_1e21_V_per_m2": 7.74, "asymmetry": 0.03}, "O1": {"Vzz_1e21_V_per_m2": 0.38, "asymmetry": 0.21, "isotope": "17O", "quadrupole_coupling_size_MHz": 0.236, "highest_NQR_line_MHz": 0.07}, "O2": {"Vzz_1e21_V_per_m2": 0.33, "asymmetry": 0.32, "isotope": "17O", "quadrupole_coupling_size_MHz": 0.206, "highest_NQR_line_MHz": 0.061}}}, "ground_state": {"method": "r²SCAN", "program": "our DFT code", "energy_above_hull_meV_per_atom": 6, "magnetic_order_without_4f_moments": "none"}, "notes_on_the_results": {"notes": ["In 10²¹ V/m², Vzz comes out as +14.8 (asymmetry 0.01) at Tm. That isn't given as a value, since the 4f electrons are frozen as a round shell, which leaves out their own gradient."]}, "run_times": {"this_property": ["Our DFT code, r²SCAN single point with electric field gradients (12 atoms, 294 k-points): 23 s on 4 vCPUs (AMD EPYC)."]}}